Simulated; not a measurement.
{"formula": "MgNi2TeO6", "space_group": "P2_1/c", "property": "a calculation that gave no result", "of": {"calculation": "magnetocrystalline anisotropy", "settings": {"functional": "r2SCAN", "self-consistent": false}}, "method": {"name": "magnetocrystalline anisotropy, for the crystal as relaxed in r²SCAN+U (U = 2.4 eV on Ni)", "program": "dft"}, "notes": ["The remaining notes are on the crystal's structure and ground state.", "In our tests on oxides of divalent Mn or Ni, the gap in r²SCAN with a U was mostly too narrow, by up to 1.8 eV.", "r²SCAN+U can choose the wrong magnetic order, or give one to a crystal that really has none."], "structure": {"cell": {"a": 5.149, "b": 5.248, "c": 9.221, "beta": 123.11}, "sites": [["Mg", "2a", 0, 0, 0], ["Ni", "4e", 0.2022, 0.0445, 0.7055], ["Te", "2d", 0.5, 0, 0.5], ["O", "4e", 0.1476, 0.1799, 0.4672], ["O", "4e", 0.2185, 0.7115, 0.3947], ["O", "4e", 0.4111, 0.1039, 0.277]], "relaxed_in": "r²SCAN+U (U = 2.4 eV on Ni)", "starting_structure": "a calculated one from the Alexandria database"}, "ground_state": {"method": "r²SCAN+U", "program": "dft", "energy_above_hull_meV_per_atom": 68, "magnetic_order": "antiferromagnetic"}, "notes_on_the_results": {"notes": ["The anisotropy is not settled, since the spins' response to spin–orbit coupling comes out unstable. An unstable response may be the method's fault, or the calculated collinear order may be no minimum.", "The remaining notes are on the crystal's structure and ground state.", "The crystal lies 68 meV per atom above another structure of this formula, one from our own calculations in space group R3."]}, "run_times": {"this_calculation": ["r²SCAN single point with force-theorem magnetic anisotropy, stopped by an error, 3 runs (20 atoms, 54 k-points, spin-polarised): 57 s to 2.3 min each on 16 vCPUs (AMD EPYC), summing to 5.0 min."]}}